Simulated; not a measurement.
{"subject": "A step of wet etching: the Si–N bond of Si(NHSiH₃)₂(OH)–NHSiH₃, attacked in water by water, helped by F⁻, with 3 further water molecules", "context": "The cluster is a free molecule that stands for one site of silicon nitride, with no lattice to hold it. The etchant is met in ammonium fluoride. Clusters and etchants are crossed systematically, so this needn't be a workable etch, and one step's rate isn't a film's etch rate.", "cluster_smiles": "O[Si:1](N[SiH3])(N[SiH3])[NH:2][SiH3]", "etchant_smiles": "[OH2:3].[F-]", "numbered_atoms": "1 is the centre, 2 leaves it, and 3 or an atom like it attacks. Protons on N, O, S and halogens are free to move, so the names are of the starting forms.", "total_charge": -1, "method": {"search": "A learned potential (OrbMol-v2), with a correction for the solvent that we fitted to DFT, searched at random for the complexes, intermediates and saddles, with protons passing directly or by way of the other molecules. It kept only paths on which the named etchant breaks the named bond, though a water may bind the centre too, and which leave the cluster's other bonds whole. So an attack by another of the molecules, on another bond or on a capping group may be faster. Most of that search ran on a quicker network that we taught to copy the potential, which then refined the lowest. All structures are closed shells, so no path by way of radicals, or of the solid's own electrons and holes, was searched.", "structures_and_vibrations": "B3LYP-D4 in PySCF, in a C-PCM continuum of water with SMD's radii (but at least 2 Å for metals), then converged the lowest candidates, followed each saddle downhill to both its ends by relaxations in short steps, and gave the vibrations, by differences of its forces. Its basis is def2-SVP on H to F, and def2-TZVP on heavier atoms without the main groups' f functions, with diffuse functions on N, chalcogens and halogens. Every structure, vibration and energy here is from DFT or beyond. ", "energies": "Final energies are single points by PySCF, in the def2-TZVPD basis with density fitting, in SMD's continuum of water at 25 °C, with SMD18's radii for Br and I and at least 2 Å for each metal. Elements past Kr have def2's scalar-relativistic core potentials, and there is no other relativity, no spin–orbit coupling and no counterpoise correction. The second continuum is C-PCM, with 1.2 times the van der Waals radii (1.32 Å for H, and at least 2.4 Å for metals) and no surface tensions. The values in a vacuum are on the same structures. There most ions with two or more negative charges don't bind their last electrons, which only the basis holds in. CCSD(T) is a composite estimate of its basis limit in a vacuum, with ωB97M-V's solvation energy added: Hartree–Fock in quadruple zeta, MP2's correlation extrapolated from triple and quadruple zeta (both by PySCF), and Psi4's DLPNO-CCSD(T) less its local MP2 in triple zeta, with its normal cut-offs, but for a tight one on pairs and looser ones on triples. The bases are jun-cc-pV(n+d)Z for H, B to F and Al to Cl, cc-pwCVnZ for the d block, and aug-cc-pwCVnZ less its highest diffuse shell for the heavier p block, with core potentials from Cu on. The d block's outer cores and the heavier p block's d shells are correlated, and other cores are frozen. On 14 small reactions of ours, the local approximation was 0.014 eV (0.6% of their mean size) from canonical CCSD(T) on average, and at most 0.04 eV (3%), and bound every complex a little too weakly.", "charges_and_bond_orders": "Charges, Wiberg's bond orders (both in intrinsic atomic orbitals) and frontier levels are ωB97M-V's in SMD. Atoms are numbered by their lines in that point's own structure, and angles are in degrees.", "free_energies": "A free energy adds to each method's energy the zero-point and thermal terms of a rigid rotor and harmonic oscillator, with Grimme's free-rotor entropy for soft modes, at 1 mol/L. Each state is the lowest arrangement that was found for it, with no symmetry number or entropy of conformers, so values are for one bond. Changes of conformer and of hydrogen bonds, the moves of protons away from an intermediate's centre or within the reactants' and products' complexes, and a metal's uptake of water are all taken to be fast.", "barriers_and_rates": "The barrier is the largest rise in free energy along the path, from the separate reactants, their complex, or any intermediate that is reached before that rise's top. B3LYP-D4, with estimated thermal terms, judges which minima off the path are so reached. But where such a minimum seemed deep enough to raise the barrier, and its way in lay within about 30 kJ/mol of that top, ωB97M-V at 25 °C settles it for all methods. Every method's barrier is along the path that is lowest by ωB97M-V, which needn't be its own lowest. Rates are Eyring's, with no tunnelling or recrossing. The continuum is that of pure water at 25 °C at every temperature, which is a rough stand-in for a hot or concentrated bath, and its own entropy is counted in the energy. Bringing molecules together costs a gas's entropy here, so a barrier from the separate reactants probably grows too fast with temperature, by roughly 15 kJ/mol in 100 K, and these rates give no reliable activation energy."}, "known_errors": "These calculations missed their check against measurements, in every method. On 31 measured rates of molecules in water, ωB97M-V's barriers are 13 kJ/mol (17%) off on average, which is over a hundredfold in rate. It orders 49 of 53 clearly different pairs of molecules' rates rightly, but its differences are about as far off as the measured ones are large. Against 19 etch rates of Si, Ge and their compounds, each taken as one site's barrier, it's 27 kJ/mol (30%) off, and orders only 16 of 21 clear pairs rightly, so it doesn't predict selectivities. Its 22 activation energies are 30 kJ/mol (51%) too low on average. No molecule tested an oxidation, fluoride's attack on Si, or any bond of Si or Ge but Si–O, and nothing tested HfO₂, ZrO₂, a low-k film or any III–V compound but AlN. For Si–N bonds, ωB97M-V's barriers are 38 kJ/mol (40%) too low on average against six etch rates of silicon nitride, and they wrongly make it faster than silica in dilute HF. Water's own path also runs in such a bath, so a barrier above water's doesn't mean that this etchant slows the step. In our own tests, three new searches in place of the one, with an earlier and less thorough way of following them up, moved 102 barriers by 4 kJ/mol (6%) on average, 13 of them by over 10, and by at most 26. Converging and vibrating the structures again in a triple-zeta basis on every atom moved 21 smaller cases' barriers by 1.2 kJ/mol (1.4%) on average, and by at most 4. The forces leave out the grid's response. Adding it, on a finer grid, moved 34 structures' free energies by 0.3 kJ/mol on average (0.4% of a typical barrier), and by at most 3.", "separate_reactants": {"about": "The zero of every level is the cluster alone at 1 mol/L, and the etchant together with its waters at 1 mol/L, each in the continuum. The etchant's waters are arranged as in a further search, for forms with fewer hydrogen bonds, whose softer vibrations lower the free energy. ", "cluster": {"centre": "Si2", "centre's_charge": 1.81, "centre's_neighbours": [{"atoms": "Si2–N7", "group": "NH(Si), which leaves", "length_ang": 1.717, "bond_order": 0.75, "charge": -1.2, "hydrogen_bonds_accepted": 0}, {"atoms": "Si2–O1", "group": "OH", "length_ang": 1.654, "bond_order": 0.74, "charge": -0.91, "hydrogen_bonds_accepted": 0, "angle_from_the_leaving_atom": 113}, {"atoms": "Si2–N3", "group": "NH(Si)", "length_ang": 1.715, "bond_order": 0.76, "charge": -1.2, "hydrogen_bonds_accepted": 0, "angle_from_the_leaving_atom": 108}, {"atoms": "Si2–N5", "group": "NH(Si)", "length_ang": 1.712, "bond_order": 0.77, "charge": -1.2, "hydrogen_bonds_accepted": 0, "angle_from_the_leaving_atom": 109}], "highest_filled_eV": -9.811, "lowest_empty_eV": 0.802}, "etchant_with_its_waters": {"molecules": "F⁻ + 4 H₂O", "highest_filled_eV": -11.175, "imaginary_modes_counted_as_real_per_cm": ["52i", "10i"]}}, "mechanism": "associative: the centre takes a new group, and the bond breaks afterwards", "lowest_path_found": [{"point": "the reactants' complex", "molecules": "Si₄H₁₃N₃O + F⁻ + 4 H₂O", "free_energy_at_25_C_kJ_per_mol": {"ωB97M-V": 32.0, "PBE0-D3(BJ)": 26.6, "r²SCAN-D4": 24.2, "LC-ωPBE-D3(BJ)": 35.3, "ωB97M-V in C-PCM": 25.1}, "energy_without_thermal_terms_by_ωB97M-V_kJ_per_mol": -49.7, "centre": "Si2", "centre's_charge": 1.79, "centre's_neighbours": [{"atoms": "Si2–N7", "group": "NH(Si), which leaves", "length_ang": 1.716, "bond_order": 0.76, "charge": -1.2, "hydrogen_bonds_accepted": 0}, {"atoms": "Si2–O1", "group": "OH", "length_ang": 1.648, "bond_order": 0.75, "charge": -0.91, "hydrogen_bonds_accepted": 1, "angle_from_the_leaving_atom": 112}, {"atoms": "Si2–N3", "group": "NH(Si)", "length_ang": 1.716, "bond_order": 0.76, "charge": -1.19, "hydrogen_bonds_accepted": 0, "angle_from_the_leaving_atom": 109}, {"atoms": "Si2–N5", "group": "NH(Si)", "length_ang": 1.717, "bond_order": 0.75, "charge": -1.2, "hydrogen_bonds_accepted": 0, "angle_from_the_leaving_atom": 109}], "imaginary_modes_counted_as_real_per_cm": ["36i"]}, {"point": "saddle 1", "what": "Between the two ends of its descents, Si2–O11 forms and H29 moves from O11 to F10.", "unstable_mode_per_cm": "100i", "that_mode_mostly_changes": ["Si2–O11"], "free_energy_at_25_C_kJ_per_mol": {"ωB97M-V": 105.4, "PBE0-D3(BJ)": 108.0, "r²SCAN-D4": 101.5, "LC-ωPBE-D3(BJ)": 108.5, "ωB97M-V in C-PCM": 99.5}, "energy_without_thermal_terms_by_ωB97M-V_kJ_per_mol": 17.3, "centre": "Si2", "centre's_charge": 1.74, "centre's_neighbours": [{"atoms": "Si2–N7", "group": "NH(Si), which leaves", "length_ang": 1.745, "bond_order": 0.73, "charge": -1.16, "hydrogen_bonds_accepted": 1}, {"atoms": "Si2–O1", "group": "OH", "length_ang": 1.714, "bond_order": 0.63, "charge": -0.89, "hydrogen_bonds_accepted": 1, "angle_from_the_leaving_atom": 95}, {"atoms": "Si2–N3", "group": "NH(Si)", "length_ang": 1.742, "bond_order": 0.73, "charge": -1.17, "hydrogen_bonds_accepted": 1, "angle_from_the_leaving_atom": 118}, {"atoms": "Si2–N5", "group": "NH(Si)", "length_ang": 1.725, "bond_order": 0.77, "charge": -1.17, "hydrogen_bonds_accepted": 0, "angle_from_the_leaving_atom": 120}, {"atoms": "Si2–O11", "group": "OH₂", "length_ang": 2.256, "bond_order": 0.21, "charge": -0.75, "hydrogen_bonds_accepted": 0, "angle_from_the_leaving_atom": 81}], "other_changing_bonds": [{"atoms": "F10–H29", "length_ang": 1.345, "bond_order": 0.25}, {"atoms": "O11–H29", "length_ang": 1.06, "bond_order": 0.6}]}, {"point": "intermediate 1", "what": "an adduct", "molecules": "Si₄H₁₄N₃O₂⁻ + HF + 3 H₂O", "free_energy_at_25_C_kJ_per_mol": {"ωB97M-V": 92.3, "PBE0-D3(BJ)": 93.4, "r²SCAN-D4": 82.7, "LC-ωPBE-D3(BJ)": 98.7, "ωB97M-V in C-PCM": 82.4}, "energy_without_thermal_terms_by_ωB97M-V_kJ_per_mol": -1.8, "centre": "Si2", "centre's_charge": 1.72, "centre's_neighbours": [{"atoms": "Si2–N7", "group": "NH(Si), which leaves", "length_ang": 1.781, "bond_order": 0.67, "charge": -1.15, "hydrogen_bonds_accepted": 1}, {"atoms": "Si2–O1", "group": "OH", "length_ang": 1.795, "bond_order": 0.53, "charge": -0.9, "hydrogen_bonds_accepted": 1, "angle_from_the_leaving_atom": 88}, {"atoms": "Si2–N3", "group": "NH(Si)", "length_ang": 1.748, "bond_order": 0.73, "charge": -1.18, "hydrogen_bonds_accepted": 0, "angle_from_the_leaving_atom": 118}, {"atoms": "Si2–N5", "group": "NH(Si)", "length_ang": 1.757, "bond_order": 0.73, "charge": -1.17, "hydrogen_bonds_accepted": 0, "angle_from_the_leaving_atom": 122}, {"atoms": "Si2–O11", "group": "OH", "length_ang": 1.854, "bond_order": 0.45, "charge": -0.8, "hydrogen_bonds_accepted": 1, "angle_from_the_leaving_atom": 88}]}, {"point": "saddle 2", "what": "Between the two ends of its descents, H23 moves from O9 to N7 and H28 moves from F10 to O9.", "unstable_mode_per_cm": "976i", "that_mode_mostly_changes": ["N7–H23", "O9–H23"], "free_energy_at_25_C_kJ_per_mol": {"ωB97M-V": 107.5, "PBE0-D3(BJ)": 100.8, "r²SCAN-D4": 88.5, "LC-ωPBE-D3(BJ)": 106.3, "ωB97M-V in C-PCM": 105.7}, "energy_without_thermal_terms_by_ωB97M-V_kJ_per_mol": 25.6, "centre": "Si2", "centre's_charge": 1.73, "centre's_neighbours": [{"atoms": "Si2–N7", "group": "NH(Si), which leaves", "length_ang": 1.832, "bond_order": 0.58, "charge": -1.07, "hydrogen_bonds_accepted": 1}, {"atoms": "Si2–O1", "group": "OH", "length_ang": 1.818, "bond_order": 0.51, "charge": -0.86, "hydrogen_bonds_accepted": 2, "angle_from_the_leaving_atom": 87}, {"atoms": "Si2–N3", "group": "NH(Si)", "length_ang": 1.747, "bond_order": 0.74, "charge": -1.17, "hydrogen_bonds_accepted": 0, "angle_from_the_leaving_atom": 120}, {"atoms": "Si2–N5", "group": "NH(Si)", "length_ang": 1.749, "bond_order": 0.74, "charge": -1.17, "hydrogen_bonds_accepted": 0, "angle_from_the_leaving_atom": 117}, {"atoms": "Si2–O13", "group": "OH", "length_ang": 1.779, "bond_order": 0.53, "charge": -0.91, "hydrogen_bonds_accepted": 0, "angle_from_the_leaving_atom": 90}], "other_changing_bonds": [{"atoms": "N7–H23", "length_ang": 1.355, "bond_order": 0.37}, {"atoms": "O9–H23", "length_ang": 1.17, "bond_order": 0.47}, {"atoms": "O9–H28", "length_ang": 1.136, "bond_order": 0.5}, {"atoms": "F10–H28", "length_ang": 1.221, "bond_order": 0.34}]}, {"point": "intermediate 2", "what": "an adduct", "molecules": "Si₄H₁₅N₃O₂ + F⁻ + 3 H₂O", "free_energy_at_25_C_kJ_per_mol": {"ωB97M-V": 61.0, "PBE0-D3(BJ)": 64.7, "r²SCAN-D4": 54.0, "LC-ωPBE-D3(BJ)": 66.5, "ωB97M-V in C-PCM": 62.2}, "energy_without_thermal_terms_by_ωB97M-V_kJ_per_mol": -40.8, "centre": "Si2", "centre's_charge": 1.75, "centre's_neighbours": [{"atoms": "Si2–N7", "group": "NH₂(Si), which leaves", "length_ang": 2.083, "bond_order": 0.37, "charge": -0.95, "hydrogen_bonds_accepted": 0}, {"atoms": "Si2–O1", "group": "OH", "length_ang": 1.738, "bond_order": 0.59, "charge": -0.91, "hydrogen_bonds_accepted": 0, "angle_from_the_leaving_atom": 177}, {"atoms": "Si2–N3", "group": "NH(Si)", "length_ang": 1.754, "bond_order": 0.71, "charge": -1.17, "hydrogen_bonds_accepted": 1, "angle_from_the_leaving_atom": 87}, {"atoms": "Si2–N5", "group": "NH(Si)", "length_ang": 1.736, "bond_order": 0.76, "charge": -1.17, "hydrogen_bonds_accepted": 0, "angle_from_the_leaving_atom": 88}, {"atoms": "Si2–O11", "group": "OH", "length_ang": 1.698, "bond_order": 0.66, "charge": -0.87, "hydrogen_bonds_accepted": 1, "angle_from_the_leaving_atom": 82}]}, {"point": "saddle 3", "what": "Between the two ends of its descents, Si2–N7 breaks.", "unstable_mode_per_cm": "100i", "that_mode_mostly_changes": ["Si2–N7"], "free_energy_at_25_C_kJ_per_mol": {"ωB97M-V": 61.1, "PBE0-D3(BJ)": 65.4, "r²SCAN-D4": 54.2, "LC-ωPBE-D3(BJ)": 68.9, "ωB97M-V in C-PCM": 58.6}, "energy_without_thermal_terms_by_ωB97M-V_kJ_per_mol": -32.2, "centre": "Si2", "centre's_charge": 1.78, "centre's_neighbours": [{"atoms": "Si2–N7", "group": "NH₂(Si), which leaves", "length_ang": 2.431, "bond_order": 0.21, "charge": -0.98, "hydrogen_bonds_accepted": 0}, {"atoms": "Si2–O1", "group": "OH", "length_ang": 1.657, "bond_order": 0.73, "charge": -0.89, "hydrogen_bonds_accepted": 1, "angle_from_the_leaving_atom": 84}, {"atoms": "Si2–N3", "group": "NH(Si)", "length_ang": 1.737, "bond_order": 0.74, "charge": -1.17, "hydrogen_bonds_accepted": 1, "angle_from_the_leaving_atom": 83}, {"atoms": "Si2–N5", "group": "NH(Si)", "length_ang": 1.726, "bond_order": 0.75, "charge": -1.18, "hydrogen_bonds_accepted": 0, "angle_from_the_leaving_atom": 83}, {"atoms": "Si2–O13", "group": "OH", "length_ang": 1.702, "bond_order": 0.63, "charge": -0.91, "hydrogen_bonds_accepted": 0, "angle_from_the_leaving_atom": 178}]}, {"point": "the products' complex", "molecules": "Si₃H₁₀N₂O₂ + SiH₅N + F⁻ + 3 H₂O", "free_energy_at_25_C_kJ_per_mol": {"ωB97M-V": -0.6, "PBE0-D3(BJ)": -1.3, "r²SCAN-D4": -11.0, "LC-ωPBE-D3(BJ)": 8.7, "ωB97M-V in C-PCM": -6.8}, "energy_without_thermal_terms_by_ωB97M-V_kJ_per_mol": -77.8, "centre": "Si2", "centre's_charge": 1.83, "centre's_neighbours": [{"atoms": "Si2–N7", "group": "NH₂(Si), which leaves", "length_ang": 4.484, "bond_order": 0, "charge": -1.01, "hydrogen_bonds_accepted": 1}, {"atoms": "Si2–O1", "group": "OH", "length_ang": 1.644, "bond_order": 0.76, "charge": -0.95, "hydrogen_bonds_accepted": 0}, {"atoms": "Si2–N3", "group": "NH(Si)", "length_ang": 1.712, "bond_order": 0.77, "charge": -1.2, "hydrogen_bonds_accepted": 0}, {"atoms": "Si2–N5", "group": "NH(Si)", "length_ang": 1.717, "bond_order": 0.76, "charge": -1.21, "hydrogen_bonds_accepted": 0}, {"atoms": "Si2–O11", "group": "OH", "length_ang": 1.651, "bond_order": 0.73, "charge": -0.94, "hydrogen_bonds_accepted": 0}], "imaginary_modes_counted_as_real_per_cm": ["10i"]}], "barrier": {"at_25_C_kJ_per_mol": {"ωB97M-V": 107.5, "PBE0-D3(BJ)": 108.0, "r²SCAN-D4": 101.5, "LC-ωPBE-D3(BJ)": 108.5, "ωB97M-V in C-PCM": 105.7}, "range_over_the_methods_kJ_per_mol": 7.0, "that_range_as_percent_of_ωB97M-V's_barrier": 7, "by_ωB97M-V_it_runs": "from the separate reactants to saddle 2", "its_parts_by_ωB97M-V_kJ_per_mol": {"energy_in_a_vacuum": -27.9, "the_continuum": 53.5, "zero_point_energy": 7.4, "thermal_enthalpy": -11.8, "minus_T_times_entropy": 86.4}, "the_same_rise_by_the_structures'_B3LYP-D4_kJ_per_mol": 115.4}, "rates": [{"celsius": 25, "barrier_by_ωB97M-V_kJ_per_mol": 107.5, "log10_of_the_rate_per_second_with_1_mol_per_L_of_etchant": {"ωB97M-V": -6.0, "PBE0-D3(BJ)": -6.1, "r²SCAN-D4": -5.0, "LC-ωPBE-D3(BJ)": -6.2, "ωB97M-V in C-PCM": -5.7}, "log10_of_the_dilute_rate_constant_from_the_separate_reactants_by_ωB97M-V_L_per_mol_s": -6.0}, {"celsius": 80, "barrier_by_ωB97M-V_kJ_per_mol": 122.5, "log10_of_the_rate_per_second_with_1_mol_per_L_of_etchant": {"ωB97M-V": -5.2, "PBE0-D3(BJ)": -5.2, "r²SCAN-D4": -4.2, "LC-ωPBE-D3(BJ)": -5.2, "ωB97M-V in C-PCM": -5.0}}], "net_reaction": {"about": "That bond's reaction with the neutral reagent, between separate molecules in the continuum with no explicit water, each at 1 mol/L but for water, which is pure. Against eight measured equilibria, ωB97M-V's net reactions are 28 kJ/mol (109%) too favourable for the four in which HF replaces a borate's OH, and 6 (47%) off on average for the rest.", "smiles": "O + O[Si](N[SiH3])(N[SiH3])N[SiH3] >> N[SiH3] + O[Si](O)(N[SiH3])N[SiH3]", "free_energy_at_25_C_kJ_per_mol": {"ωB97M-V": -36.5, "PBE0-D3(BJ)": -31.5, "r²SCAN-D4": -39.7, "LC-ωPBE-D3(BJ)": -28.9, "CCSD(T)": -36.4, "ωB97M-V in C-PCM": -41.7}, "energy_without_thermal_terms_by_ωB97M-V_kJ_per_mol": -18.3}, "other_saddles_or_held_points": {"about": "These are the structures' own B3LYP-D4 energies, with no thermal terms, above the reactants' complex. None is on the paths above.", "list": [{"between": ["the reactants' complex", "an adduct"], "is_a_saddle": true, "energy_kJ_per_mol": 41.5, "changing_bonds_ang": ["Si–F 2.24"]}, {"between": ["the reactants' complex", "intermediate 2"], "is_a_saddle": true, "energy_kJ_per_mol": 99.4, "changing_bonds_ang": ["Si–O 1.99", "N–H 1.21", "O–H 1.33"]}]}, "starts_in_the_search": 8764, "series": ["Si(OH)–NHSiH₃, with NHSiH₃ or OSiH₃ on the centre, in which what changes is the number of OSiH₃ groups on the centre", "Si(OH)–NHSiH₃, with OH or NHSiH₃ on the centre, in which what changes is the number of NHSiH₃ groups on the centre", "Si(NHSiH₃)₂(OH)–NHSiH₃ with each etchant"], "structures_ang": {"the separate cluster": ["O -1.642 1.956 1.097", "Si -0.668 0.777 0.466", "N 0.678 0.468 1.483", "Si 1.317 -1.089 1.892", "N -0.124 1.355 -1.051", "Si 1.510 1.366 -1.620", "N -1.495 -0.709 0.227", "Si -1.572 -1.609 -1.249", "H -2.091 1.777 1.937", "H 1.152 1.270 1.901", "H 2.598 -0.873 2.610", "H 1.571 -1.911 0.683", "H 0.411 -1.870 2.775", "H -0.816 1.770 -1.677", "H 2.138 0.027 -1.495", "H 1.485 1.760 -3.050", "H 2.373 2.328 -0.883", "H -2.014 -1.101 1.014", "H -2.256 -2.893 -0.956", "H -2.333 -0.905 -2.315", "H -0.219 -1.894 -1.790"], "the reactants' complex": ["O -0.512 -1.687 -0.603", "Si 0.538 -0.642 0.120", "N 2.095 -0.906 -0.550", "Si 3.107 0.310 -1.245", "N 0.085 0.984 -0.194", "Si -0.014 2.267 0.952", "N 0.613 -0.869 1.820", "Si 2.033 -1.042 2.781", "O -3.497 0.821 -0.979", "F -2.891 -1.420 0.181", "O -0.518 -1.341 -3.326", "O -2.382 -0.695 2.645", "O -1.501 1.272 -2.885", "H -1.480 -1.619 -0.305", "H 2.447 -1.863 -0.593", "H 4.400 -0.329 -1.595", "H 2.535 0.907 -2.482", "H 3.367 1.426 -0.300", "H -0.314 1.182 -1.118", "H -1.127 2.108 1.930", "H 1.238 2.393 1.739", "H -0.247 3.532 0.209", "H -0.287 -0.898 2.311", "H 2.770 -2.307 2.511", "H 2.996 0.069 2.562", "H 1.624 -1.042 4.208", "H -3.276 -0.036 -0.516", "H -3.392 1.505 -0.301", "H -0.490 -1.547 -2.360", "H 0.410 -1.328 -3.603", "H -2.607 -0.961 1.713", "H -2.336 0.272 2.619", "H -1.160 0.378 -3.108", "H -2.225 1.107 -2.237"], "saddle 1": ["O 0.186 2.038 0.325", "Si 0.021 0.341 0.146", "N -0.560 -0.054 1.740", "Si 0.009 0.774 3.155", "N -1.130 0.294 -1.138", "Si -2.079 -0.973 -1.814", "N 1.711 0.066 -0.187", "Si 2.645 -1.332 0.247", "O 1.197 3.093 -2.113", "F -1.036 -2.975 1.806", "O -0.030 -1.902 -0.085", "O 1.829 0.445 -3.041", "O -3.354 0.769 1.598", "H -0.636 2.521 0.491", "H -0.789 -1.039 1.922", "H -0.634 2.102 3.314", "H -0.340 -0.061 4.333", "H 1.481 0.990 3.154", "H -1.345 1.218 -1.513", "H -3.040 -0.322 -2.747", "H -2.870 -1.734 -0.813", "H -1.298 -1.958 -2.611", "H 0.124 -2.461 -0.859", "H 2.615 -2.404 -0.777", "H 4.054 -0.855 0.328", "H 2.306 -1.916 1.568", "H 1.762 0.190 -2.088", "H 1.422 2.248 -2.555", "H -0.469 -2.467 0.697", "H 0.849 2.808 -1.241", "H 1.044 0.052 -3.453", "H 2.251 0.929 -0.098", "H -2.409 0.486 1.617", "H -3.487 1.089 0.693"], "intermediate 1": ["O -0.485 2.137 0.454", "Si -0.285 0.353 0.469", "N -0.548 0.245 2.194", "Si -0.527 1.555 3.303", "N -1.627 0.118 -0.639", "Si -2.663 -1.251 -0.734", "N 1.385 0.587 -0.102", "Si 2.698 -0.417 0.426", "O 0.635 -2.380 -2.182", "F -0.050 -3.083 2.141", "O 0.014 -1.475 0.423", "O -0.100 2.957 -2.188", "O 1.093 0.293 -2.862", "H -1.399 2.420 0.598", "H -0.537 -0.681 2.617", "H 0.723 2.365 3.273", "H -1.657 2.509 3.134", "H -0.642 0.981 4.673", "H -2.030 0.969 -1.027", "H -3.026 -1.816 0.595", "H -2.131 -2.383 -1.540", "H -3.924 -0.812 -1.394", "H 0.224 -1.853 -0.460", "H 2.848 -1.646 -0.390", "H 3.946 0.379 0.263", "H 2.616 -0.827 1.852", "H 0.262 2.146 -2.591", "H 0.786 -1.483 -2.562", "H -0.017 -2.354 1.349", "H -0.213 -2.665 -2.555", "H -0.231 2.709 -1.241", "H 1.648 1.573 -0.129", "H 1.954 0.427 -3.286", "H 1.263 0.401 -1.882"], "saddle 2": ["O -1.703 0.881 -0.274", "Si -0.251 -0.191 -0.490", "N -1.238 -1.496 -1.105", "Si -0.729 -3.056 -1.619", "N 0.530 0.989 -1.518", "Si 2.007 0.813 -2.375", "N 0.013 -0.009 1.314", "Si 0.213 -1.457 2.300", "O 2.079 1.408 1.620", "F 1.446 3.608 1.060", "O -3.492 -0.197 1.461", "O -1.230 3.376 0.814", "O 1.141 -1.297 -0.574", "H -2.157 1.069 -1.108", "H -2.235 -1.313 -1.191", "H 0.247 -3.047 -2.741", "H -1.949 -3.755 -2.121", "H -0.160 -3.919 -0.550", "H 0.044 1.874 -1.656", "H 2.243 2.075 -3.130", "H 3.188 0.607 -1.488", "H 2.016 -0.300 -3.363", "H 1.134 0.736 1.461", "H -0.176 -1.097 3.687", "H -0.636 -2.580 1.845", "H 1.632 -1.877 2.301", "H 2.767 1.102 1.006", "H 1.801 2.472 1.334", "H -2.851 0.197 0.811", "H -3.321 -1.149 1.419", "H -0.704 0.594 1.727", "H -0.251 3.460 0.885", "H 1.964 -1.004 -0.162", "H -1.382 2.482 0.422"], "intermediate 2": ["O -0.953 1.833 -1.489", "Si -0.168 0.438 -0.812", "N -1.047 0.450 0.706", "Si -2.296 1.583 1.094", "N 1.371 1.231 -0.943", "Si 1.660 2.788 -1.631", "N 0.846 -1.236 -0.098", "Si 1.596 -2.292 -1.325", "O -2.395 -2.631 -0.721", "F -1.064 -2.378 1.538", "O -0.713 -0.670 -1.978", "O 0.536 -1.692 3.514", "O 1.015 1.000 2.654", "H -1.833 1.716 -1.869", "H -1.154 -0.460 1.171", "H -1.768 2.963 1.226", "H -3.427 1.621 0.127", "H -2.857 1.177 2.411", "H 2.203 0.784 -0.566", "H 1.001 3.911 -0.914", "H 3.130 3.015 -1.535", "H 1.295 2.894 -3.067", "H 1.537 -0.922 0.591", "H 2.726 -3.011 -0.685", "H 2.123 -1.479 -2.440", "H 0.596 -3.273 -1.788", "H -0.079 -1.977 2.789", "H -1.947 -2.591 0.164", "H -1.171 -0.271 -2.731", "H -1.886 -1.988 -1.254", "H 0.776 -0.774 3.273", "H 0.163 -1.786 0.468", "H 1.849 1.131 2.177", "H 0.336 0.897 1.943"], "saddle 3": ["O 0.260 -1.344 -0.228", "Si 0.714 0.222 0.068", "N 0.689 1.330 -1.269", "Si 2.128 2.093 -1.872", "N 0.620 0.840 1.677", "Si 1.867 0.730 2.867", "N -1.678 0.655 0.079", "Si -2.565 -0.075 1.413", "O -0.480 -0.171 -3.585", "F -2.804 -0.309 -2.396", "O 1.148 -3.186 1.626", "O -2.029 -2.382 -1.193", "O 2.391 -0.065 0.118", "H -0.638 -1.638 -0.523", "H -0.161 1.866 -1.434", "H 3.021 1.129 -2.561", "H 2.925 2.795 -0.833", "H 1.685 3.107 -2.865", "H -0.178 1.406 1.953", "H 1.297 1.264 4.134", "H 2.295 -0.671 3.113", "H 3.087 1.521 2.561", "H -1.762 1.675 0.101", "H -2.470 0.845 2.571", "H -1.974 -1.383 1.769", "H -3.997 -0.279 1.073", "H -1.390 -0.224 -3.185", "H 0.045 0.241 -2.871", "H 1.625 -2.655 2.282", "H 0.833 -2.525 0.964", "H -2.727 -2.735 -0.623", "H -2.437 -1.608 -1.698", "H 2.704 -0.828 -0.386", "H -2.044 0.359 -0.845"], "the products' complex": ["O 0.052 -2.200 0.962", "Si -0.844 -0.828 1.105", "N -1.958 -0.936 2.401", "Si -3.685 -0.992 2.340", "N 0.224 0.493 1.354", "Si -0.084 1.986 2.155", "N 1.005 1.807 -2.016", "Si -0.164 3.062 -1.735", "O 3.078 -4.090 -2.074", "F 1.624 -2.148 -1.094", "O -1.816 -0.648 -0.217", "O 2.824 0.011 -0.181", "O -0.206 -0.722 -2.408", "H 0.685 -2.242 0.191", "H -1.557 -0.961 3.339", "H -4.179 -1.132 3.732", "H -4.185 -2.140 1.538", "H -4.273 0.240 1.751", "H 1.160 0.390 0.943", "H 0.770 3.047 1.559", "H -1.510 2.370 2.014", "H 0.214 1.947 3.615", "H 1.648 1.970 -2.793", "H -0.784 3.383 -3.044", "H 0.393 4.320 -1.164", "H -1.193 2.554 -0.800", "H 3.353 -3.799 -2.955", "H 2.526 -3.343 -1.721", "H 1.550 1.476 -1.215", "H -1.330 -0.659 -1.084", "H 2.436 -0.832 -0.534", "H 3.545 -0.268 0.401", "H 0.192 0.186 -2.354", "H 0.489 -1.305 -2.014"]}, "run_times": ["search by a learned potential (OrbMol-v2) plus a model of solvation (34 atoms): 1,138 s on 32 vCPUs (AMD EPYC).", "convergence of saddles, with the descents to their ends, by B3LYP-D4 in C-PCM water, in PySCF, 7 runs (34 atoms): 139 to 1,678 s each on 16 vCPUs (AMD EPYC, Intel Xeon).", "relaxation of the lowest candidates by B3LYP-D4 in C-PCM water, in PySCF, 4 runs (34 atoms): 459 to 666 s each on 16 vCPUs (AMD EPYC, Intel Xeon).", "vibrations by B3LYP-D4 in C-PCM water, in PySCF, 7 runs (34 atoms): 953 to 1,432 s each on 32 vCPUs (AMD EPYC).", "search by a learned potential (OrbMol-v2) plus a model of solvation, 3 runs (13 to 21 atoms): 182 to 417 s each on 16 vCPUs (AMD EPYC, Intel Xeon).", "relaxation of the lowest candidates by B3LYP-D4 in C-PCM water, in PySCF, 2 runs (17 to 21 atoms): 159 to 268 s each on 8 vCPUs (AMD EPYC, Intel Xeon).", "vibrations by B3LYP-D4 in C-PCM water, in PySCF, 2 runs (17 to 21 atoms): 153 to 590 s each on 16 vCPUs (AMD EPYC).", "relaxation of the lowest candidates by B3LYP-D4 in C-PCM water, in PySCF, 3 runs (3 to 13 atoms): 17 to 125 s each on 4 vCPUs (AMD EPYC).", "vibrations by B3LYP-D4 in C-PCM water, in PySCF, 3 runs (3 to 13 atoms): 7 to 176 s each on 4 vCPUs (AMD EPYC).", "search by a learned potential (OrbMol-v2) plus a model of solvation, 2 runs (3 to 7 atoms): 10 to 22 s each on 4 vCPUs (AMD EPYC).", "def2-TZVPD single points in PySCF, in four functionals in SMD water, and in ωB97M-V also in C-PCM and a vacuum, 7 runs (34 atoms): 675 to 1,617 s each on 8 vCPUs (AMD EPYC, Intel Xeon).", "def2-TZVPD single points in PySCF, in four functionals in SMD water, and in ωB97M-V also in C-PCM and a vacuum, 5 runs (3 to 21 atoms): 18 to 274 s each on 4 vCPUs (AMD EPYC)."]}